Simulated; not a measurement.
{"formula": "HfZrSi", "space_group": "P-62m", "property": "relaxed structure and formation energy", "method": {"name": "r²SCAN", "program": "dft", "known_error": "On alloys and other crystals with few anions or none in our tests, it missed measured formation enthalpies by 0.05 eV per atom and volumes by 1.5% on average. Its competing phases and elements may have used any of our builds. Put on one zero, their energies agreed within 0.13 meV per atom in nine of ten, but about one magnetic run in fifty ended in another state."}, "notes": ["A learned potential took the relaxation's first steps, and DFT finished it. No distortion of lower symmetry was looked for, except any that an order of spins or orbitals brings, so the crystal may be unstable against one.", "The values with spin–orbit coupling rest on a further run, with no atom moved. All the others leave it out.", "The hull is built from a list of measured and predicted phases of these elements, in the same method. Most of those were relaxed by a learned potential and then loosely by DFT, which in a few left the potential's cell as it was.", "In our tests the cohesive energies of 22 transition metals missed by 0.4 eV per atom on average, and a compound carries its elements' errors in proportion.", "The states at the Fermi level are averaged over about 0.1 eV.", "A label such as Si1 counts that element's sites, in the structure's order.", "The formation energy is relative to hcp Hf, ω-Zr (lower in r²SCAN than its usual form) and diamond Si."], "structure": {"cell": {"a": 7.305, "c": 3.761}, "sites": [["Hf", "3f", 0.2542, 0, 0], ["Zr", "3g", 0.5947, 0, 0.5], ["Si", "1b", 0, 0, 0.5], ["Si", "2c", "1/3", "2/3", 0]], "relaxed_in": "r²SCAN", "before_relaxation": {"source": "a calculated one from the Alexandria database", "space_group": "P-62m", "cell": {"a": 7.319, "c": 3.772}, "sites": [["Hf", "3f", 0.2552, 0, 0], ["Zr", "3g", 0.5952, 0, 0.5], ["Si", "1b", 0, 0, 0.5], ["Si", "2c", "1/3", "2/3", 0]]}}, "values": {"formation_energy_eV_per_atom": -0.784, "energy_above_hull_meV_per_atom": 25, "cohesive_energy_eV_per_atom": 6.36, "band_gap_eV": 0.0, "states_at_fermi_level_per_eV_per_atom": 0.41, "unenhanced_sommerfeld_coefficient_mJ_per_K2_per_mol_of_atoms": 0.97, "density_g_per_cm3": 8.53, "volume_Å3_per_atom": 19.31, "magnetic_order": "none", "formation_energy_with_spin_orbit_eV_per_atom": -0.786, "band_gap_with_spin_orbit_eV": 0.0, "states_at_fermi_level_with_spin_orbit_per_eV_per_atom": 0.42, "dimensions_of_bonding": 3, "is_polar": false, "nearest_neighbours_Å": {"Hf–Si": 2.64, "Zr–Si": 2.91}, "neighbours": {"Hf": "4 Si (2 at 2.64 and 2 at 2.77 Å), 6 Zr (2 at 3.12 and 4 at 3.20 Å) and 4 Hf (2 at 3.22 and 2 at 3.76 Å)", "Zr": "5 Si (4 at 2.91 and 1 at 2.96 Å), 6 Hf (2 at 3.12 and 4 at 3.20 Å) and 6 Zr (2 at 3.76 and 4 at 3.84 Å)", "Si1": "6 Hf at 2.64 Å and 3 Zr at 2.96 Å", "Si2": "3 Hf at 2.77 Å and 6 Zr at 2.91 Å"}, "shortest_distances_of_other_pairs_Å": {"Si–Si": 3.76}, "lowest_mixture_of_other_formulas": [{"formula": "Hf2Si", "space_group": "I4/mcm", "share_of_atoms": 0.5, "formation_energy_eV_per_atom": -0.789, "structure_is_from": "the Materials Project"}, {"formula": "Zr2Si", "space_group": "I4/mcm", "share_of_atoms": 0.5, "formation_energy_eV_per_atom": -0.827, "structure_is_from": "the Materials Project"}], "energy_above_that_mixture_meV_per_atom": 25}, "notes_on_the_results": {"notes": ["Another structure of this formula, one from Alexandria in space group Fmmm, lies 22 meV per atom below the crystal. That structure has a formation energy of −0.805 eV per atom and 19.0 Å³ per atom, and is listed with 6 atoms in its primitive cell. On its own mesh of k-points, that structure's gap is zero in r²SCAN.", "No lower state came from starting with parallel spins."]}, "run_times": {"relaxation_and_ground_state": ["The learned potential PET-MAD, first guess at the structure, which DFT may not use (9 atoms): 14 s on 4 vCPUs (Intel Xeon).", "r²SCAN single point, 5 runs (9 atoms): from 22 s (250 k-points, light settings) to 47 s (637 k-points) on 4 vCPUs (Intel Xeon), summing to 2.8 min.", "r²SCAN relaxation (9 atoms, 250 k-points, 6 steps): 42 s on 4 vCPUs (Intel Xeon).", "r²SCAN single point with band energies (9 atoms, 396 k-points, bands at 132 k-points): 13 s on 16 vCPUs (Intel Xeon).", "r²SCAN single point with density of states (9 atoms, 128 k-points, 1,024-point k-mesh for the density of states): 17 s on 4 vCPUs (Intel Xeon).", "r²SCAN+SOC single point with density of states (9 atoms, 128 k-points, 1,024-point k-mesh for the density of states): 18 s on 16 vCPUs (AMD EPYC).", "Together these used 24 vCPU-minutes."]}}